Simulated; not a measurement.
{"formula": "Na2BaSr2Sn2", "space_group": "R-3m", "property": "effective masses", "method": {"name": "r²SCAN without spin–orbit coupling or phonons, as the bare bands' conductivity masses, averaged over each edge's carriers at 300 K", "program": "The DFT code and BoltzTraP2 26.3.1", "known_error": "In our tests against HSE06 with spin–orbit coupling, r²SCAN's mean masses were 8% off for the electrons of 12 semiconductors and 13% off for the holes of nine, which were mostly too light."}, "notes": ["A carrier's mass is the harmonic mean over directions.", "The distance to the next band is the least at one k-point, among the states within 0.1 eV of the edge.", "Spin–orbit coupling on its heavy atoms can change the masses markedly.", "Spin–orbit coupling splits a degenerate valence top, and can make the holes' density-of-states mass lighter.", "Coordinates of k are in the reciprocal axes of the conventional cell.", "The remaining notes are on the crystal's structure and ground state.", "With spin–orbit coupling a gap in r²SCAN is usually too narrow, so it needn't be nearer the real one than the gap without."], "structure": {"cell": {"a": 5.49, "c": 29.542}, "sites": [["Na", "6c", 0, 0, 0.401], ["Ba", "3a", 0, 0, 0], ["Sr", "6c", 0, 0, 0.1303], ["Sn", "6c", 0, 0, 0.2515]], "relaxed_in": "r²SCAN", "starting_structure": "a calculated one from the Alexandria database"}, "values": {"electron_mass_mₑ": 0.49, "electron_masses_by_direction_mₑ": {"in the ab plane": 0.76, "along c": 0.28}, "electron_density_of_states_mass_mₑ": 1.2, "effective_density_of_conduction_states_at_300_K_per_cm3": 3.3e+19, "conduction_bottom_at": "zone-boundary point k = (0, 0.5, 1)", "distance_to_the_next_conduction_band_eV": 0.14, "hole_mass_mₑ": 0.86, "hole_masses_by_direction_mₑ": {"in the ab plane": 0.84, "along c": 0.9}, "hole_density_of_states_mass_mₑ": 1.3, "effective_density_of_valence_states_at_300_K_per_cm3": 3.7e+19, "valence_top_at": "zone-boundary point k = (0, 0, 1.5)", "distance_to_the_next_valence_band_eV": 0.0}, "ground_state": {"method": "r²SCAN", "program": "dft", "energy_above_hull_meV_per_atom": 44, "magnetic_order": "none"}, "notes_on_the_results": {"notes": ["Two bands meet at the valence top, to within 5 meV.", "The remaining notes are on the crystal's structure and ground state.", "At its size, the gap in r²SCAN is typically 20 to 40% too narrow, by our tests, and can be under half the real one."]}, "run_times": {"this_property": ["r²SCAN single point with band energies, 2 runs (7 atoms, 108 k-points): 16 s (bands at 32 k-points) and 21 s (bands at 95 k-points) on 4 vCPUs (Intel Xeon).", "r²SCAN single point with band energies, 4 runs (7 atoms, 108 k-points): from 7 s (bands at 196 k-points) to 22 s (bands at 250 k-points) on 16 vCPUs (Intel Xeon), summing to 55 s.", "BoltzTraP2, band interpolation and Boltzmann transport (7 atoms, 7 bands, 533 irreducible k-points): 21 s on 4 vCPUs (AMD EPYC).", "Together these used 19 vCPU-minutes."]}}